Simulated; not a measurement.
{"formula": "FeNiP", "space_group": "P4/nmm", "property": "plasma frequency and Fermi velocity", "method": {"name": "r²SCAN", "program": "The DFT code and BoltzTraP2 26.3.1", "known_error": "In our tests on 28 metals, its plasma frequencies missed the measured ones by 13% in the median and were mostly too high, most of all in the magnets Fe and FeSn, at 1.7 and 2.6 times the measured."}, "notes": ["BoltzTraP2 interpolated the bands from 288 irreducible k-points. The sums over the Fermi surface are at 300 K, without spin–orbit coupling. The plasma frequency is Drude's, unscreened. All electrons are taken to have one mean free path λ, which isn't calculated. Correlations that make electrons heavier are left out.", "These are the figures of the magnetic order that is given, and can change much with that order.", "The remaining notes are on the crystal's structure and ground state.", "r²SCAN puts the magnetic metals Cr, Fe and Co too low in energy beside many of their compounds, so one that has been made can seem unstable, most of all where that element is among its competing phases.", "r²SCAN can give a metal moments that are too large, or that the real one lacks, and can choose the wrong order."], "caution": "The crystal's structure or ground state is in some doubt; see the notes after the results.", "structure": {"origin_choice": 2, "cell": {"a": 3.443, "c": 5.761}, "sites": [["Fe", "2c", 0.25, 0.25, 0.3648], ["Ni", "2a", 0.75, 0.25, 0], ["P", "2c", 0.25, 0.25, 0.7468]], "relaxed_in": "r²SCAN", "starting_structure": "a calculated one from the Alexandria database"}, "values": {"plasma_frequency_eV": 1.84, "rms_fermi_velocity_1e5_m_per_s": 2.23, "resistivity_times_mean_free_path_1e-16_ohm_m2": 35.3, "lowest_plasma_frequency_eV": 1.79, "highest_plasma_frequency_eV": 1.93, "resistivity_times_mean_free_path_along_best_axis_1e-16_ohm_m2": 35.1, "resistivity_times_mean_free_path_along_worst_axis_1e-16_ohm_m2": 35.9}, "ground_state": {"method": "r²SCAN", "program": "dft", "energy_above_hull_meV_per_atom": 31, "magnetic_order": "antiferromagnetic"}, "notes_on_the_results": {"notes": ["The plasma frequency is 1.79 eV in the ab plane and 1.93 along c, with a root mean square of 1.84. On their own k-mesh, these sums have 0.30 states per eV and atom at the Fermi level.", "The resistivity times λ is 35.1 × 10⁻¹⁶ Ω m² in the ab plane and 35.9 along c, with a harmonic mean of 35.3.", "The remaining notes are on the crystal's structure and ground state.", "The crystal lies 31 meV per atom above another structure of this formula, one built by analogy with a form of FeCoP, in space group Pnma.", "Another structure of this formula, one from the Materials Project in space group P-62m, lies 19 meV per atom below the crystal."]}, "run_times": {"this_property": ["r²SCAN single point with band energies (6 atoms, 1,176 k-points, bands at 115 k-points, spin-polarised): 35 s on 4 vCPUs (Intel Xeon).", "r²SCAN single point with band energies, 2 runs (6 atoms, 1,176 k-points, spin-polarised): 7 s (bands at 288 k-points) and 29 s (bands at 320 k-points) on 16 vCPUs.", "BoltzTraP2, band interpolation and Boltzmann transport, 2 runs (6 atoms, 10 bands): 5 s (115 irreducible k-points) and 5 s (288 irreducible k-points) on 4 vCPUs (Intel Xeon).", "Together these used 13 vCPU-minutes."]}}